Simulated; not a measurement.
{"formula": "Hf4FeCoP2", "space_group": "Pm", "property": "magnetic moments under pressure", "method": {"name": "r²SCAN, from cells of slightly less and more volume with the shape and atoms relaxed, at 0 K", "program": "dft", "known_error": "In our tests of r²SCAN on three strongly magnetic metals, the net moment's fall with pressure was within 12% of the measured one in two of them, but three times too small in YFe₂, and in 29 crystals whose d ln m/d ln V was 1 or more, another meta-GGA found no magnetic order in half, and typically differed by a factor of two in the rest."}, "notes": ["The values leave out spin–orbit coupling.", "The remaining notes are on the crystal's structure and ground state.", "r²SCAN puts the magnetic metals Cr, Fe and Co too low in energy beside many of their compounds, so one that has been made can seem unstable, most of all where that element is among its competing phases.", "r²SCAN can give a metal moments that are too large, or that the real one lacks, and can choose the wrong order."], "values": {"log_moment_slope_with_log_volume": 2.25, "hydrostatic_bulk_modulus_GPa": 164}, "structure": {"cell": {"a": 5.197, "b": 3.549, "c": 7.46, "beta": 109.1}, "sites": [["Hf", "1a", 0, 0, 0], ["Hf", "1a", 0.476, 0, 0.4796], ["Hf", "1b", 0.0615, 0.5, 0.6356], ["Hf", "1b", 0.5502, 0.5, 0.1332], ["Fe", "1a", 0.4037, 0, 0.847], ["Co", "1b", 0.1339, 0.5, 0.2734], ["P", "1a", 0.9102, 0, 0.3492], ["P", "1b", 0.6382, 0.5, 0.7721]], "relaxed_in": "r²SCAN", "starting_structure": "a calculated one from the Open Quantum Materials Database"}, "ground_state": {"method": "r²SCAN", "program": "dft", "energy_above_hull_meV_per_atom": 73, "magnetic_order": "antiferromagnetic"}, "notes_on_the_results": {"notes": ["With 2% less and more volume (steps of 0.02 in ln V), and the shape and atoms relaxed, in the same magnetic order, the pressure changes by +3.41 and −3.13 GPa, which is a bulk modulus of 164 GPa. Each 1% of volume changes a by 0.31%, b by 0.31% and c by 0.35%, and the angles too.", "The integral of the spin density's size, which is 0.36 μB per atom, changes by −4.44% when squeezed and by +4.55% when stretched, so d ln m/d ln V is 2.25."]}, "run_times": {"this_property": ["r²SCAN relaxation in a fixed cell, 7 runs (16 atoms, 336 k-points, spin-polarised): from 5.8 min (3 steps) to 8.9 min (4 steps) on 16 vCPUs (Intel Xeon), summing to 52 min."]}}